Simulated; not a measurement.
{"material": "Pm-3m NdZn(100) on P4/nmm CuMnAs(001)", "family": "joints between two conductors", "design": {"substrate": "CuMnAs", "film": "NdZn", "fit": 1}, "method": "One abrupt interface between two stoichiometric slabs in vacuum, at 0 K, with the film strained to the substrate. Indices are on the axes of each space group's standard setting. Each crystal was relaxed beforehand in r²SCAN+rVV10 in VASP. The learned potential PET-MAD ranked its faces and endings, and with D3 chose the arrangement, and but for magnetic metals and some other magnets set the film's thinning and inner displacements and each slab's far face, which DFT holds as they are. r²SCAN+rVV10 in our DFT code (PAW, 480 eV, dipole correction) relaxed up to 6 Å on each side of the interface, and the same atoms of each slab alone, for up to three pairs of endings. The values are those of the pair with the highest work of separation less the cost of its two cuts, which is the potential's less what the bare slabs gain in DFT.", "check_against_measurements": {"summary": "The works were compared with published values for 30 pairs. The 6 pairs of solid elements, whose values rest on estimated surface energies, were 0.27 J/m² off (root mean square), but the 24 of a metal on a carbide, nitride or boride, mostly measured as liquid drops and then raised by 28% (the median by which the solid metals' calculated surface energies exceed their liquids' measured surface tensions), were 1.3 J/m² too high on average, and their differences hardly beat predicting none (1.15 against 1.26 J/m²). The work functions of 41 faces, nearly all of elements, were 0.31 eV off, and 0.11 eV too low on average. Works between other compounds, and the distance, are unchecked. About a fifth of the library was added after this comparison: most of its magnets, ordered alloys and semimetals, every crystal of over 24 atoms, and those with Pr, Nd or a noble gas.", "properties": {"work of separation": {"bar": "missed, with an error in a change of 1.18 J/m², against a bar of 0.45 and 1.44 for predicting no change", "least_change_taken_as_resolved": "1.45 J/m²"}, "contact potential": {"bar": "missed, with an error in a change of 0.41 eV, against a bar of 0.30 and 0.82 for predicting no change", "least_change_taken_as_resolved": "0.45 eV"}}}, "warnings": ["r²SCAN often makes a magnetic metal's moments too large, as it may CuMnAs's.", "The 4f electrons of Nd are held in the core, as for a trivalent atom, by pslibrary's PAW files with an added f projector that was set by agreement with VASP.", "Nothing tests how far the two crystals would react in time, or whether this interface could be grown. Other faces, endings or oxygen contents can give very different values."], "substrate": {"formula": "CuMnAs", "space_group": "P4/nmm", "lattice_lengths_A": [3.777, 3.777, 6.269], "face": "(001)", "cells_in_the_ending": 1, "outer_planes_before_relaxing": "Cu₂, As at 1.7 Å, Mn at 2.1 Å", "on_the_relaxed_bare_face": "each element's outermost atom lies at a depth of 0.0 Å for Cu, 1.5 Å for As and 2.0 Å for Mn", "space_group_note": "The group is that without the spins. The cell was relaxed in a magnetic order of lower symmetry.", "bare_work_function_eV": 4.69}, "film": {"formula": "NdZn", "space_group": "Pm-3m", "lattice_lengths_A": [3.652, 3.652, 3.652], "face": "(100)", "cells_in_the_ending": 1, "outer_planes_before_relaxing": "Zn, Nd at 1.8 Å", "on_the_relaxed_bare_face": "each element's outermost atom lies at a depth of 0.0 Å for Zn and 1.6 Å for Nd", "note": "The lattice lengths are the unstrained crystal's, and the bare levels the strained film's.", "bare_work_function_eV": 4.26}, "fit": "1 cell of NdZn(100) on 1 of CuMnAs(001), with [001] along [100], in 14.3 Å² and 20 atoms; the film is strained by +3.4% and +3.4% in the plane and −5.5% along its normal", "values": {"work_of_separation_J_per_m2": 3.58, "shortest_distance_across_A": 2.44, "contact_potential_eV": -0.43}, "standard_errors": {}, "definitions": {"work_of_separation_J_per_m2": "The energy to part the interface into two relaxed slabs, with the film still strained.", "shortest_distance_across_A": "The shortest distance between an atom of the substrate and one of the film.", "contact_potential_eV": "The film's work function less the substrate's, on the bare faces that join."}, "search": ["the learned potential PET-MAD, with D3's dispersion, relaxed 32 placings of 4 pairs of endings, and has a work of separation of 3.64 J/m² for this one", "CuMnAs ends, before relaxing and in one cell of its face, in Cu₂, As at 1.7 Å, Mn at 2.1 Å", "NdZn ends, before relaxing and in one cell of its face, in Zn, Nd at 1.8 Å", "the potential has no spin, and was given Ti in place of Mn and La in place of Nd", "in the search, magnetic CuMnAs kept its bulk's structure throughout"], "other_endings": ["in the same DFT with NdZn ending in Nd, Zn at 1.8 Å, which ranks 1.11 J/m² behind: contact potential −1.77 eV and work of separation 2.45 J/m², with a bare work function of 2.91 eV for NdZn and Nd–Cu nearest across (its joined cell's furthest atom, of Nd, moved 0.25 Å)", "in the same DFT with CuMnAs ending in As, Mn at 0.5 Å, Mn at 2.5 Å, As at 3.0 Å, which ranks 1.20 J/m² behind: contact potential −1.00 eV and work of separation 2.41 J/m², with a bare work function of 5.26 eV for CuMnAs and Zn–As nearest across (its joined cell's furthest atom, of Zn, moved 0.24 Å)"], "bonding": "shortest distance across 2.44 Å (Zn–Cu, the film's atom first); contacts within 1.17 times their covalent radii and 0.7 Å of both atoms' shortest: Zn–Cu 28.0 per nm² at 2.44 Å", "magnetism": ["bulk CuMnAs is antiferromagnetic, with 4.0 µB on Mn, which came lowest from 8 collinear starts in VASP's r²SCAN before it was relaxed, by 18 meV for each magnetic atom; longer and non-collinear orders weren't tried, and the real crystal's may differ", "in our DFT code's spheres, which differ from VASP's, its magnetic atoms nearest the interface have 3.9 µB on Mn, against 3.9 µB on Mn at the bare face; inside the slab they have 3.9 µB on Mn", "CuMnAs's cells are counted as magnetic ones, and its slab's moments needn't cancel", "with spins started as in the bulk, the joined cell has 0.1 µB, and its parts 0.3"], "moments_of_the_structures_atoms_bohr_magnetons": [-0.09, 3.99, -3.9, 0.03, 0.01, 0.01, 0.01, 3.9, -3.92, -0.0, -0.01, -0.01, -0.02, -0.0, 0.0, 0.0, -0.07, 0.01, 0.06, 0.01], "structure": {"cell_A": [[3.777, 0.0, 0.0], [0.0, 3.777, 0.0], [0.0, 0.0, 38.4]], "symbols": "As Mn Mn As Cu Cu As Mn Mn As Cu Cu Nd Zn Nd Zn Nd Zn Nd Zn", "substrate_atoms": 12, "positions_from_the_learned_potential_A": [[0.0, 0.0, 6.96], [1.89, 1.89, 7.44], [0.0, 0.0, 9.45], [1.89, 1.89, 9.92], [0.0, 1.89, 11.58], [1.89, 0.0, 11.58], [0.0, 0.0, 13.23], [1.89, 1.89, 13.71], [0.0, 0.0, 15.71], [1.89, 1.89, 16.19], [0.0, 1.89, 17.84], [1.89, 0.0, 17.84], [1.89, 1.86, 31.44], [0.0, 3.76, 29.83], [1.88, 1.87, 27.96], [3.77, 3.76, 26.15], [1.89, 1.87, 24.42], [3.77, 3.77, 22.5], [1.88, 1.89, 20.7], [3.78, 0.0, 19.38]], "relaxed_positions_A": [[0.0, 0.0, 6.96], [1.89, 1.89, 7.44], [0.0, 0.0, 9.45], [1.89, 1.89, 9.92], [0.0, 1.89, 11.58], [1.89, 0.0, 11.58], [-0.0, 0.0, 13.23], [1.89, 1.89, 13.71], [-0.0, 0.0, 15.73], [1.89, 1.89, 16.19], [-0.0, 1.89, 17.83], [1.89, 0.0, 17.83], [1.89, 1.87, 31.43], [0.0, 3.76, 29.82], [1.88, 1.88, 27.95], [3.77, 3.77, 26.14], [1.88, 1.88, 24.41], [3.77, 3.77, 22.47], [1.89, 1.89, 20.69], [3.77, 0.0, 19.38]], "largest_force_eV_per_A": 0.051}, "run_times": ["structure search with the learned potential PET-MAD and D3 (20 atoms): 83 s on 16 vCPUs (AMD EPYC).", "r²SCAN+rVV10 relaxation of a slab in our DFT code (20 atoms): 831 s on 16 vCPUs (Intel Xeon).", "r²SCAN+rVV10 single point of a slab in our DFT code, 4 runs (8 to 20 atoms): 41 to 2,602 s each on 16 vCPUs (Intel Xeon).", "r²SCAN+rVV10 relaxation of a slab in our DFT code, 4 runs (12 to 20 atoms): 45 to 252 s each on 16 vCPUs (AMD EPYC, Intel Xeon).", "r²SCAN+rVV10 single point of a slab in our DFT code, 3 runs (12 to 20 atoms): 36 to 249 s each on 16 vCPUs (AMD EPYC, Intel Xeon).", "r²SCAN+rVV10 relaxation of a slab in our DFT code, 2 runs (8 atoms): 15 to 56 s each on 16 vCPUs (AMD EPYC, Intel Xeon)."]}